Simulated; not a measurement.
{"formula": "Tl4Y3PuSe8", "space_group": "R-3m", "property": "Bader charges", "method": {"name": "r²SCAN+rVV10, with Bader's analysis of the density", "program": "our DFT code", "known_error": "In our tests on over 100 crystals, our DFT code's and VASP's mean charges of an element differed by 0.01 e in the median, and by about 0.3 e at most, in perchlorates, where our DFT code's match a calculation with all the electrons."}, "notes": ["A Bader charge is not an oxidation state: in a salt it's usually smaller, and in an alloy it also counts how the atoms share the space.", "Our own script averages the atoms' charges, and gives any maximum of the density on a bond between two like atoms of a non-metal or metalloid to those atoms.", "The values leave out spin–orbit coupling.", "The remaining notes are on the crystal's structure and ground state.", "A partly filled 5f shell has several states in r²SCAN, and a calculation can end in one that is up to 0.1 eV per atom above the lowest, with another gap and another ranking of the magnetic orders.", "r²SCAN puts the filled 5f levels of plutonium too high and the empty ones too low, so the real gap may be much wider than r²SCAN's.", "With spin–orbit coupling a gap in r²SCAN+rVV10 is usually too narrow, so it needn't be nearer the real one than the gap without.", "r²SCAN+rVV10 can choose the wrong magnetic order, or give one to a crystal that really has none."], "caution": "The crystal's structure or ground state is in some doubt; see the notes after the results.", "structure": {"cell": {"a": 8.341, "c": 23.008}, "sites": [["Tl", "3a", 0, 0, 0], ["Tl", "9e", 0.5, 0, 0], ["Y", "9d", 0.5, 0, 0.5], ["Pu", "3b", 0, 0, 0.5], ["Se", "6c", 0, 0, 0.2354], ["Se", "18h", 0.1643, 0.8357, 0.0976]], "relaxed_in": "r²SCAN+rVV10", "starting_structure": "a calculated one from the Alexandria database"}, "values": {"mean_charges_e": {"Tl": 0.57, "Y": 1.95, "Pu": 1.71, "Se": -1.23}, "mean_basin_volumes_Å3": {"Tl": 30.6, "Y": 15.4, "Pu": 21.4, "Se": 34.0}}, "ground_state": {"method": "r²SCAN+rVV10", "program": "our DFT code", "energy_above_hull_meV_per_atom": 0, "magnetic_order": "antiferromagnetic"}, "notes_on_the_results": {"notes": ["The remaining notes are on the crystal's structure and ground state.", "The ground state's moments on plutonium are the spins alone, without the orbital moments that spin–orbit coupling brings. The real moments on plutonium, and their order, may be quite different, or they may vanish.", "The ground state's band edges weren't searched for again with spin–orbit coupling, so its gap with that may be too wide."]}, "run_times": {"this_property": ["Our DFT code, r²SCAN+rVV10 single point with Bader charges (32 atoms, 50 k-points, spin-polarised): 4.1 min on 16 vCPUs (Intel Xeon)."]}}